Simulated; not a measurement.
{"formula": "Cu2ZnTe3", "space_group": "Cc", "property": "orbital make-up of the electronic states", "method": {"name": "r²SCAN+rVV10, with Löwdin's projections of the states", "program": "our DFT code", "known_error": "In our tests on 61 crystals, our DFT code and VASP agreed within 0.05 eV on a centre and 1 point on a share nine times in ten, but another choice of orbitals often changes a share by 10 to 60% of itself, and typically moves a centre by 0.1 eV, or by 0.3 for an early metal's d and 0.7 for a metal's p."}, "notes": ["Our DFT code projects the states on free atoms' orbitals, made orthogonal by Löwdin's method, and our own script averages over energy, so counts and shares are approximate.", "A shell's centre is the mean energy of the middle 80% of its filled states, over all its element's atoms, and its marks are the means around their 10% and 90% points. Its count includes its share of the bonds, so a formally empty shell has one too.", "In our tests against measurement (in arXiv:1505.05245 and arXiv:2007.11150), r²SCAN put the d states of Zn and Cd 1.6 to 3.2 eV too high.", "Energies are from the Fermi level, and states are counted down to −12 eV, or −17 for Zn 3d, Te 5s and Te 5p. A shell may have gaps between its marks, so its centre is a mean and needn't be a level. Weight in a distant band can pull a mark far out, and the centre too.", "Densities of states are of both spins, and are converged to about 5%, except beside narrow peaks and in dips. Those at the Fermi level are averaged over about 0.1 eV, so beside a steep edge they take in its tail.", "The rest of the states lies in shells that aren't named, such as most elements' outer s, or in no orbital, as between the atoms. Most metals' empty p shells aren't projected on, so their neighbours' counts and shares take in part of that weight.", "These states are calculated without spin–orbit coupling, which would split Te 5p."], "values": {"filled_shells": {"Cu 3d": {"electrons_per_atom": 9.7, "centre_eV": -2.64, "lower_mark_eV": -3.6, "upper_mark_eV": -1.3}, "Zn 3d": {"electrons_per_atom": 10.0, "centre_eV": -6.95, "lower_mark_eV": -7.0, "upper_mark_eV": -6.9}, "Te 5s": {"electrons_per_atom": 1.8, "centre_eV": -11.25, "lower_mark_eV": -11.8, "upper_mark_eV": -7.7}, "Te 5p": {"electrons_per_atom": 4.7, "centre_eV": -2.68, "lower_mark_eV": -4.9, "upper_mark_eV": -0.5}}, "states_at_the_fermi_level_per_eV_per_atom": 0.62, "mean_states_per_eV_per_atom_in_ranges_from_the_fermi_level": {"−1.5 to 0 eV": 0.82, "−0.3 to 0 eV": 0.73, "0 to 0.3 eV": 0.49, "0 to 1.5 eV": 0.22}, "shares_at_the_fermi_level_percent": {"Te 5p": 69, "Cu 3d": 23, "Te 5s": 1, "Zn 3d": 1, "the rest": 6}, "states_at_the_fermi_level_per_eV_per_atom_of_its_element": {"Cu 3d": 0.44, "Zn 3d": 0.023, "Te 5s": 0.011, "Te 5p": 0.86}}, "structure": {"cell": {"a": 7.248, "b": 12.438, "c": 7.241, "beta": 109.67}, "sites": [["Cu", "4a", 0, 0.0825, 0], ["Cu", "4a", 0.0031, 0.2482, 0.5005], ["Zn", "4a", 0.0024, 0.4147, 0.0027], ["Te", "4a", 0.3706, 0.088, 0.1203], ["Te", "4a", 0.3724, 0.2561, 0.631], ["Te", "4a", 0.3853, 0.4172, 0.1309]], "relaxed_in": "r²SCAN+rVV10", "starting_structure": "a calculated one from the Alexandria database"}, "ground_state": {"method": "r²SCAN+rVV10", "program": "our DFT code", "energy_above_hull_meV_per_atom": 49, "magnetic_order": "none"}, "notes_on_the_results": {"notes": ["Within 1.5 eV of the Fermi level the density of states, per eV and atom and averaged over about 0.1 eV, is highest (1.02) at the lower end of that range. Within 1.5 eV of the Fermi level it is lowest (0.000) at the upper end of that range."]}, "run_times": {"this_property": ["Our DFT code, r²SCAN+rVV10 single point with density of states (12 atoms, 180 k-points, 1,210-point k-mesh for the density of states): 3.3 min on 16 vCPUs (Intel Xeon)."]}}